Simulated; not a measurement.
{"formula": "Mn3Cr2Sb(PO4)6", "space_group": "P1", "property": "electric field gradients and quadrupole couplings", "method": {"name": "r²SCAN+U (U = 1.7 eV on Mn and 1 eV on Cr)", "program": "dft", "known_error": "In our tests on 74 crystals, none a known magnet or with a U, 83 quadrupole couplings lay typically 10% from the measured ones, but small ones can be far off, and in four salts with nearly degenerate d orbitals Fe's Mössbauer splittings were mostly 1.6 to 3 times too large."}, "notes": ["The gradients are for atoms at rest. Vzz is the tensor's principal value of largest size. A coupling is the size of eQVzz/h, for the isotope's tabulated quadrupole moment Q (Stone, IAEA, INDC(NDS)-0833, 2021). A site's number counts its element's sites in the structure's order.", "Spin–orbit coupling is left out, which can move the gradients at and beside Sb. In our tests it moved some heavy elements' by next to nothing, and Bi's in Bi₂Se₃ by over half.", "The gradients are those of the magnetic state, whose order, uneven filling of the orbitals or slight distortion can give a site a gradient or an asymmetry that the structure's symmetry forbids. Where it makes a site's atoms differ, the largest is given. An NQR line leaves out the hyperfine field of that order, which would split it.", "The remaining notes are on the crystal's structure and ground state.", "In our tests on oxides, the gap in r²SCAN with a U missed measured ones by 0.5 eV on average, and was about as often too wide as too narrow.", "r²SCAN+U can choose the wrong magnetic order, or give one to a crystal that really has none.", "With a U, an order of the d orbitals can distort a crystal far more than it really does."], "caution": "Some of these results are doubtful; see the notes after them.", "values": {"sites": {"Mn1": {"Vzz_1e21_V_per_m2": 3.88, "asymmetry": 0.33, "isotope": "55Mn", "quadrupole_coupling_size_MHz": 31.0, "highest_NQR_line_MHz": 9.1}, "Mn2": {"Vzz_1e21_V_per_m2": -7.88, "asymmetry": 0.34, "isotope": "55Mn", "quadrupole_coupling_size_MHz": 62.8, "highest_NQR_line_MHz": 18.5}, "Mn3": {"Vzz_1e21_V_per_m2": 3.08, "asymmetry": 0.32, "isotope": "55Mn", "quadrupole_coupling_size_MHz": 24.6, "highest_NQR_line_MHz": 7.22}, "Cr1": {"Vzz_1e21_V_per_m2": 1.63, "asymmetry": 0.78, "isotope": "53Cr", "quadrupole_coupling_size_MHz": 5.91, "highest_NQR_line_MHz": 3.24}, "Cr2": {"Vzz_1e21_V_per_m2": 1.22, "asymmetry": 0.77, "isotope": "53Cr", "quadrupole_coupling_size_MHz": 4.41, "highest_NQR_line_MHz": 2.41}, "Sb": {"Vzz_1e21_V_per_m2": 2.48, "asymmetry": 0.77, "Vzz_axis": "towards a neighbouring O", "isotope": "121Sb", "quadrupole_coupling_size_MHz": 32.6, "highest_NQR_line_MHz": 8.96}, "P1": {"Vzz_1e21_V_per_m2": 5.36, "asymmetry": 0.88}, "P2": {"Vzz_1e21_V_per_m2": -5.27, "asymmetry": 0.39}, "P3": {"Vzz_1e21_V_per_m2": 6.07, "asymmetry": 0.71}, "P4": {"Vzz_1e21_V_per_m2": -5.31, "asymmetry": 0.4}, "P5": {"Vzz_1e21_V_per_m2": 5.24, "asymmetry": 0.83}, "P6": {"Vzz_1e21_V_per_m2": -4.75, "asymmetry": 0.68}, "O1": {"Vzz_1e21_V_per_m2": 9.15, "asymmetry": 0.23, "isotope": "17O", "quadrupole_coupling_size_MHz": 5.66, "highest_NQR_line_MHz": 1.68}, "O2": {"Vzz_1e21_V_per_m2": 11.1, "asymmetry": 0.46, "isotope": "17O", "quadrupole_coupling_size_MHz": 6.86, "highest_NQR_line_MHz": 1.98}, "O3": {"Vzz_1e21_V_per_m2": 12.0, "asymmetry": 0.49, "isotope": "17O", "quadrupole_coupling_size_MHz": 7.44, "highest_NQR_line_MHz": 2.14}, "O4": {"Vzz_1e21_V_per_m2": 11.2, "asymmetry": 0.21, "isotope": "17O", "quadrupole_coupling_size_MHz": 6.9, "highest_NQR_line_MHz": 2.05}, "O5": {"Vzz_1e21_V_per_m2": -12.8, "asymmetry": 0.53, "isotope": "17O", "quadrupole_coupling_size_MHz": 7.9, "highest_NQR_line_MHz": 2.26}, "O6": {"Vzz_1e21_V_per_m2": 8.68, "asymmetry": 0.32, "isotope": "17O", "quadrupole_coupling_size_MHz": 5.37, "highest_NQR_line_MHz": 1.58}, "O7": {"Vzz_1e21_V_per_m2": -10.9, "asymmetry": 0.94, "isotope": "17O", "quadrupole_coupling_size_MHz": 6.76, "highest_NQR_line_MHz": 1.8}, "O8": {"Vzz_1e21_V_per_m2": 9.44, "asymmetry": 0.23, "isotope": "17O", "quadrupole_coupling_size_MHz": 5.84, "highest_NQR_line_MHz": 1.74}, "O9": {"Vzz_1e21_V_per_m2": 15.9, "asymmetry": 0.07, "isotope": "17O", "quadrupole_coupling_size_MHz": 9.85, "highest_NQR_line_MHz": 2.95}, "O10": {"Vzz_1e21_V_per_m2": -12.7, "asymmetry": 0.45, "isotope": "17O", "quadrupole_coupling_size_MHz": 7.83, "highest_NQR_line_MHz": 2.26}, "O11": {"Vzz_1e21_V_per_m2": -10.9, "asymmetry": 0.93, "isotope": "17O", "quadrupole_coupling_size_MHz": 6.74, "highest_NQR_line_MHz": 1.8}, "O12": {"Vzz_1e21_V_per_m2": 9.05, "asymmetry": 0.34, "isotope": "17O", "quadrupole_coupling_size_MHz": 5.6, "highest_NQR_line_MHz": 1.64}, "O13": {"Vzz_1e21_V_per_m2": 15.2, "asymmetry": 0.15, "isotope": "17O", "quadrupole_coupling_size_MHz": 9.39, "highest_NQR_line_MHz": 2.8}, "O14": {"Vzz_1e21_V_per_m2": -12.7, "asymmetry": 0.53, "isotope": "17O", "quadrupole_coupling_size_MHz": 7.86, "highest_NQR_line_MHz": 2.25}, "O15": {"Vzz_1e21_V_per_m2": 10.8, "asymmetry": 0.43, "isotope": "17O", "quadrupole_coupling_size_MHz": 6.69, "highest_NQR_line_MHz": 1.94}, "O16": {"Vzz_1e21_V_per_m2": 9.47, "asymmetry": 0.24, "isotope": "17O", "quadrupole_coupling_size_MHz": 5.86, "highest_NQR_line_MHz": 1.74}, "O17": {"Vzz_1e21_V_per_m2": 11.1, "asymmetry": 0.45, "isotope": "17O", "quadrupole_coupling_size_MHz": 6.9, "highest_NQR_line_MHz": 1.99}, "O18": {"Vzz_1e21_V_per_m2": 15.1, "asymmetry": 0.19, "isotope": "17O", "quadrupole_coupling_size_MHz": 9.32, "highest_NQR_line_MHz": 2.77}, "O19": {"Vzz_1e21_V_per_m2": 10.9, "asymmetry": 0.46, "isotope": "17O", "quadrupole_coupling_size_MHz": 6.74, "highest_NQR_line_MHz": 1.95}, "O20": {"Vzz_1e21_V_per_m2": 9.25, "asymmetry": 0.2, "isotope": "17O", "quadrupole_coupling_size_MHz": 5.73, "highest_NQR_line_MHz": 1.7}, "O21": {"Vzz_1e21_V_per_m2": 9.62, "asymmetry": 0.17, "isotope": "17O", "quadrupole_coupling_size_MHz": 5.95, "highest_NQR_line_MHz": 1.78}, "O22": {"Vzz_1e21_V_per_m2": 11.1, "asymmetry": 0.49, "isotope": "17O", "quadrupole_coupling_size_MHz": 6.87, "highest_NQR_line_MHz": 1.98}, "O23": {"Vzz_1e21_V_per_m2": 10.8, "asymmetry": 0.26, "isotope": "17O", "quadrupole_coupling_size_MHz": 6.69, "highest_NQR_line_MHz": 1.98}, "O24": {"Vzz_1e21_V_per_m2": 10.8, "asymmetry": 0.5, "isotope": "17O", "quadrupole_coupling_size_MHz": 6.67, "highest_NQR_line_MHz": 1.91}}}, "structure": {"cell": {"a": 8.329, "b": 8.379, "c": 8.421, "alpha": 62.27, "beta": 62.38, "gamma": 62.12}, "sites": [["Mn", "1a", 0, 0, 0], ["Mn", "1a", 0.1939, 0.2046, 0.2077], ["Mn", "1a", 0.685, 0.7129, 0.7108], ["Cr", "1a", 0.335, 0.3492, 0.3511], ["Cr", "1a", 0.8418, 0.8535, 0.8534], ["Sb", "1a", 0.4919, 0.4971, 0.4978], ["P", "1a", 0.086, 0.806, 0.4099], ["P", "1a", 0.2884, 0.6006, 0.9142], ["P", "1a", 0.3953, 0.1016, 0.7969], ["P", "1a", 0.5945, 0.9095, 0.2972], ["P", "1a", 0.7967, 0.4096, 0.1007], ["P", "1a", 0.8944, 0.2982, 0.6123], ["O", "1a", 0.0232, 0.821, 0.2631], ["O", "1a", 0.088, 0.7416, 0.9144], ["O", "1a", 0.0938, 0.2925, 0.4587], ["O", "1a", 0.1634, 0.9616, 0.3562], ["O", "1a", 0.2537, 0.5983, 0.4272], ["O", "1a", 0.2578, 0.0307, 0.8029], ["O", "1a", 0.2691, 0.437, 0.1108], ["O", "1a", 0.3282, 0.188, 0.9457], ["O", "1a", 0.3614, 0.5253, 0.7458], ["O", "1a", 0.4153, 0.2664, 0.5889], ["O", "1a", 0.4286, 0.1069, 0.2841], ["O", "1a", 0.4326, 0.6686, 0.8986], ["O", "1a", 0.5154, 0.747, 0.3541], ["O", "1a", 0.5867, 0.4269, 0.2627], ["O", "1a", 0.6011, 0.9626, 0.7842], ["O", "1a", 0.6611, 0.8778, 0.4485], ["O", "1a", 0.7357, 0.9156, 0.0984], ["O", "1a", 0.7412, 0.3436, 0.5242], ["O", "1a", 0.7759, 0.6129, 0.9598], ["O", "1a", 0.8215, 0.2578, 0.0386], ["O", "1a", 0.8347, 0.4509, 0.6901], ["O", "1a", 0.9049, 0.0957, 0.7503], ["O", "1a", 0.9469, 0.3622, 0.1828], ["O", "1a", 0.9473, 0.7854, 0.6128]], "relaxed_in": "r²SCAN+U (U = 1.7 eV on Mn and 1 eV on Cr)", "starting_structure": "a calculated one from the Materials Project"}, "ground_state": {"method": "r²SCAN+U", "program": "dft", "energy_above_hull_meV_per_atom": 113, "magnetic_order": "antiferromagnetic", "kind_of_order_is_decided_in_this_method": false}, "notes_on_the_results": {"notes": ["By Löwdin's projections, Sb's p orbital along the axis of Vzz holds 0.56 electrons, and the two across it 0.56 each on average. These counts move charge from anions to cations, so they compare only between sites with like neighbours, and to about 0.03 electron. In our tests an imbalance of under 0.2 electron followed the gradient poorly.", "Where the asymmetry is near 1, Vzz's sign and axis say little.", "The remaining notes are on the crystal's structure and ground state.", "The crystal's relaxation began in space group R3 with 36 atoms in the primitive cell, and didn't keep that symmetry.", "The magnetic order is undecided, since the lowest states are too close to rank with confidence.", "The gap depends on the order: in r²SCAN+U and on the same k-points, another state, with a net moment of 20.0 μB per formula unit, has no gap.", "The electrons with a U may settle in several states, and this is the lowest that a search found in this cell.", "The ground state's band edges weren't searched for again with spin–orbit coupling, so its gap with that may be too wide."]}, "run_times": {"this_property": ["r²SCAN+U single point with electric field gradients (72 atoms, 105 k-points, spin-polarised): 20 min on 32 vCPUs (Intel Xeon).", "r²SCAN+U single point (72 atoms, 105 k-points, spin-polarised): 17 min on 32 vCPUs (AMD EPYC).", "Together these used 20 vCPU-hours."]}}